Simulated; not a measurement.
{"material": "amorphous SiO₂/largely crystalline HfO₂ with an oxide layer of 50% Hg and 50% Ta", "family": "dipole layers between amorphous silica and largely crystalline hafnia", "design": {"dopant": "Hg", "codopant": "Ta", "share": 50}, "added_cations_1e14_per_cm2": {"Hg": 3.63, "Ta": 3.63}, "method": "Learned potentials made this structure. NEP89 quenched the two films, and PET-MAD relaxed them, and then, with every mass set to 25 u, melted the middle of the stack at 5000 K, held it at 3200 K for 4.5 ps, cooled it to 1400 K in 9 ps and then to 100 K, and relaxed it. r²SCAN at 500 eV (PAW, Γ point, dipole correction) then relaxed it for up to 12 steps, towards 0.12 eV/Å. Atoms tagged 0 stayed where the potentials put them, and those tagged 2 moved as one body. The undoped stacks' and crystalline oxides' values were calculated beforehand in the DFT code, with the same PAW files. A threshold shift is the vacuum step of a blank, which is the same stack with a layer of HfO₂, less this stack's.", "check_against_measurements": "This method missed its check: for six elements, differences between mean shifts were 0.32 V off, where 0.25 was allowed and predicting no change gives 0.44. That supports a large change's direction, and not its size. The other quantities are unchecked. No measured shift was compared for Hg.", "limits": "There is no silicon channel, gate metal or fixed charge, and the layer was put at the interface by hand. The potentials have no explicit long-range electrostatics. PET-MAD's energies favour large dipoles more than r²SCAN's do, so it probably exaggerates differences between layers. The slab's free faces can set its gap. The melt's height is fixed by an assumed volume for each oxide, which the added thickness mostly repeats.", "note": "This is one small glass. Its step scatters from glass to glass by 0.6 to 1.2 V, depending on the layer, so only the mean of many is a prediction. A state's shares are as the DFT code divides it among the atoms, and another division would give other shares.", "zero_of_the_shifts": "The blank only adds HfO₂ to HfO₂, which should shift nothing, yet its vacuum step lies 0.26 ± 0.05 V from that of the stack with no layer, for an unknown cause. So the zero of these shifts is unsure by about that much, and those from the blank were mostly more negative than the measured ones.", "left_out_of_the_mean_because": "the gap was under 0.2 eV", "r2SCAN": {"vacuum_step_hafnia_less_silica_eV": -1.83, "slab_gap_eV": 0.007, "highest_filled_state_shares": {"O": 0.76, "Si": 0.01, "Hf": 0.01, "Hg": 0.2, "Ta": 0.02}, "lowest_empty_state_shares": {"O": 0.96, "Si": 0.0, "Hf": 0.03, "Hg": 0.0, "Ta": 0.0}, "threshold_shift_V": 0.204, "largest_force_left_eV_per_angstrom": 0.095, "dopants": {"Hg": {"effective_coordination_number": 2.0, "oxygen_bond_angstrom": 2.125, "share_of_its_oxygens_on_Si": 0.67, "share_of_its_oxygens_on_Hf": 0.0}, "Ta": {"effective_coordination_number": 4.64, "oxygen_bond_angstrom": 1.914, "share_of_its_oxygens_on_Si": 0.11, "share_of_its_oxygens_on_Hf": 0.72}}, "Si_O_Si_bridges": 43, "oxygens_on_one_Si": 10, "O_O_bonds": 0}, "structure_from_the_learned_potentials": {"cell_angstrom": [10.5, 10.5, 30.0], "elements": "O Si O O O O O O O O O O O Si Si Si O O Si Si O O O O Si Si O Si Si O Si O Si O O O O Si O Si Si O O O Si O O O O O Si O O O O O O O Si O Si O Si O O Si Si Si Si O O O O Hf O O O Hf O O O Hf O O Hf O O Hf Hf O O Hf O O O O Hf O O O O Hf Hf O Hf O Hf Hf O Hf O O O Hf O O Hf O O Hf O O O Hf Hf O Hf O O O O Hf Hf O O Hf O O O O O Hf O O Hg O O O O O O O O O O O O Hg O Hg Ta O Ta Hg Ta Ta", "tags": "1001100011101111001100100000111001101100011111010110100111100001110011001211212221112211222111111221212222212112122211212211211122122112211122211111111111111111111111", "positions_angstrom": [[6.473, 8.993, 11.305], [8.002, 7.991, 6.329], [7.133, 3.147, 7.7], [7.789, 6.679, 9.802], [8.7, 8.436, 16.073], [8.863, 3.274, 5.792], [6.727, 7.056, 5.942], [1.797, 2.548, 8.779], [8.405, 6.064, 16.956], [7.601, 2.805, 12.516], [2.952, 6.533, 11.355], [3.029, 1.208, 6.865], [8.854, 8.466, 12.594], [4.172, 8.342, 14.64], [0.585, 0.966, 12.084], [3.306, 5.227, 14.501], [7.755, 9.486, 5.668], [6.931, 1.698, 5.443], [7.094, 1.551, 11.679], [1.594, 6.217, 12.214], [6.109, 5.636, 8.075], [7.339, 0.576, 7.804], [10.404, 1.555, 10.667], [2.779, 5.827, 8.681], [5.842, 5.8, 6.488], [6.678, 1.872, 8.57], [9.803, 2.257, 8.248], [6.895, 0.259, 6.245], [2.955, 9.733, 9.55], [0.655, 5.301, 11.282], [10.077, 0.546, 14.864], [10.271, 7.116, 8.46], [10.006, 3.238, 6.93], [0.816, 7.466, 12.863], [5.692, 0.83, 12.159], [5.298, 10.439, 6.247], [10.264, 1.369, 13.434], [5.131, 9.815, 11.901], [10.113, 4.796, 7.375], [2.876, 5.554, 7.081], [8.895, 7.682, 9.119], [7.005, 1.99, 10.116], [8.209, 0.356, 11.736], [3.827, 9.941, 10.926], [8.084, 9.291, 11.41], [0.606, 9.855, 11.95], [8.03, 8.326, 7.914], [6.015, 5.111, 10.822], [1.516, 6.285, 6.496], [5.862, 6.666, 18.076], [10.428, 8.79, 12.974], [4.183, 9.732, 8.413], [4.728, 8.984, 13.227], [0.881, 2.665, 6.28], [4.234, 6.1, 6.358], [9.038, 8.916, 10.144], [2.058, 5.276, 13.469], [2.424, 8.221, 9.509], [3.305, 6.895, 9.806], [3.01, 3.944, 6.888], [10.464, 6.344, 7.036], [6.355, 4.455, 5.673], [4.367, 0.51, 7.451], [2.058, 1.641, 12.072], [1.586, 0.147, 9.229], [6.223, 6.141, 9.612], [2.219, 2.569, 7.199], [7.271, 3.165, 6.087], [0.581, 1.536, 9.202], [4.909, 7.162, 9.699], [9.401, 7.14, 6.03], [5.075, 1.674, 8.353], [7.788, 3.161, 17.763], [9.171, 10.105, 24.129], [3.582, 7.275, 20.804], [7.381, 10.057, 20.757], [5.67, 8.641, 22.735], [9.438, 3.224, 19.366], [2.17, 0.864, 22.549], [2.171, 3.389, 22.737], [7.421, 0.898, 24.504], [5.51, 6.454, 20.303], [0.135, 3.582, 17.82], [0.5, 6.248, 16.568], [7.42, 7.522, 23.025], [3.919, 6.149, 24.496], [6.378, 4.542, 15.915], [2.263, 10.404, 16.686], [2.171, 10.106, 24.13], [3.922, 8.957, 24.556], [9.169, 0.858, 22.546], [2.027, 1.035, 20.283], [7.392, 6.995, 20.957], [5.535, 8.588, 19.672], [2.511, 3.87, 19.198], [8.075, 2.244, 20.788], [5.445, 0.047, 20.474], [3.921, 0.899, 24.5], [2.171, 8.639, 22.738], [6.596, 9.982, 17.598], [5.671, 6.115, 22.544], [2.179, 5.462, 20.546], [3.92, 2.274, 23.03], [9.17, 3.384, 22.74], [5.671, 4.858, 24.126], [7.418, 3.708, 24.555], [3.919, 7.525, 23.027], [9.084, 0.428, 20.487], [7.42, 8.956, 24.552], [7.569, 1.2, 17.18], [3.353, 9.91, 20.41], [0.422, 3.706, 24.555], [9.08, 1.122, 18.611], [5.672, 10.107, 24.129], [9.172, 8.636, 22.737], [0.418, 6.147, 24.505], [9.326, 6.367, 20.422], [3.381, 1.495, 15.874], [9.174, 6.108, 22.544], [2.032, 8.519, 19.6], [2.165, 6.113, 22.546], [3.921, 3.708, 24.555], [2.039, 6.459, 18.8], [1.576, 4.829, 17.534], [0.42, 7.519, 23.03], [3.916, 6.725, 14.418], [4.542, 3.294, 19.532], [0.964, 8.887, 17.642], [0.421, 8.955, 24.557], [7.42, 6.15, 24.496], [9.349, 7.692, 18.934], [2.17, 4.857, 24.128], [7.419, 2.271, 23.03], [6.073, 4.658, 19.425], [0.17, 4.762, 20.44], [0.421, 2.27, 23.029], [5.67, 3.391, 22.735], [8.482, 5.013, 19.254], [4.119, 4.853, 20.839], [0.285, 2.05, 20.794], [5.673, 0.865, 22.548], [9.171, 4.856, 24.129], [0.418, 0.896, 24.501], [2.328, 0.971, 18.386], [6.627, 6.026, 12.61], [6.086, 1.866, 15.864], [10.365, 9.475, 14.416], [3.829, 1.971, 20.957], [2.923, 9.167, 15.167], [4.35, 4.004, 14.174], [0.69, 7.319, 20.906], [4.555, 3.555, 17.559], [3.6, 8.978, 17.867], [0.663, 9.954, 20.258], [0.724, 0.83, 15.919], [5.374, 8.332, 15.746], [2.799, 4.645, 15.938], [7.153, 3.608, 14.276], [8.656, 0.902, 15.54], [7.572, 7.203, 14.723], [5.423, 8.546, 17.719], [5.654, 1.494, 19.194], [4.534, 2.897, 15.852], [1.526, 3.518, 11.618], [9.962, 7.68, 17.176], [7.11, 4.999, 17.661]]}, "structure_after_r2SCAN": {"cell_angstrom": [10.5, 10.5, 30.0], "elements": "O Si O O O O O O O O O O O Si Si Si O O Si Si O O O O Si Si O Si Si O Si O Si O O O O Si O Si Si O O O Si O O O O O Si O O O O O O O Si O Si O Si O O Si Si Si Si O O O O Hf O O O Hf O O O Hf O O Hf O O Hf Hf O O Hf O O O O Hf O O O O Hf Hf O Hf O Hf Hf O Hf O O O Hf O O Hf O O Hf O O O Hf Hf O Hf O O O O Hf Hf O O Hf O O O O O Hf O O Hg O O O O O O O O O O O O Hg O Hg Ta O Ta Hg Ta Ta", "tags": "1001100011101111001100100000111001101100011111010110100111100001110011001211212221112211222111111221212222212112122211212211211122122112211122211111111111111111111111", "positions_angstrom": [[6.542, 9.003, 11.301], [8.002, 7.991, 6.329], [7.133, 3.147, 7.7], [7.788, 6.689, 9.808], [8.864, 8.494, 16.007], [8.863, 3.274, 5.792], [6.727, 7.056, 5.942], [1.797, 2.548, 8.779], [8.492, 6.197, 16.868], [7.69, 2.811, 12.486], [2.97, 6.486, 11.348], [3.029, 1.208, 6.865], [8.944, 8.502, 12.612], [4.294, 8.338, 14.596], [0.645, 0.999, 12.041], [3.421, 5.243, 14.448], [7.755, 9.486, 5.668], [6.931, 1.698, 5.443], [7.158, 1.556, 11.664], [1.633, 6.22, 12.243], [6.109, 5.636, 8.075], [7.339, 0.576, 7.804], [10.417, 1.558, 10.65], [2.779, 5.827, 8.681], [5.842, 5.8, 6.488], [6.678, 1.872, 8.57], [9.803, 2.257, 8.248], [6.895, 0.259, 6.245], [2.973, 9.74, 9.561], [0.608, 5.351, 11.364], [10.218, 0.603, 14.84], [10.271, 7.116, 8.46], [10.006, 3.238, 6.93], [0.917, 7.5, 12.914], [5.763, 0.84, 12.161], [5.298, 10.439, 6.247], [10.352, 1.409, 13.412], [5.197, 9.833, 11.873], [10.113, 4.796, 7.375], [2.876, 5.554, 7.081], [8.895, 7.682, 9.119], [7.034, 1.99, 10.109], [8.277, 0.369, 11.737], [3.878, 9.956, 10.925], [8.147, 9.305, 11.413], [0.684, 9.882, 11.937], [8.03, 8.326, 7.914], [6.046, 5.099, 10.814], [1.516, 6.285, 6.496], [6.016, 6.714, 18.06], [10.527, 8.825, 12.968], [4.183, 9.732, 8.413], [4.818, 8.996, 13.204], [0.881, 2.665, 6.28], [4.234, 6.1, 6.358], [9.082, 8.906, 10.148], [2.125, 5.274, 13.491], [2.443, 8.227, 9.554], [3.313, 6.887, 9.806], [3.01, 3.944, 6.888], [10.464, 6.344, 7.036], [6.355, 4.455, 5.673], [4.367, 0.51, 7.451], [2.106, 1.689, 11.995], [1.601, 0.147, 9.235], [6.23, 6.146, 9.603], [2.219, 2.569, 7.199], [7.271, 3.165, 6.087], [0.583, 1.53, 9.182], [4.917, 7.156, 9.711], [9.401, 7.14, 6.03], [5.075, 1.674, 8.353], [7.973, 3.22, 17.711], [9.337, 10.141, 24.058], [3.759, 7.338, 20.73], [7.566, 10.179, 20.63], [5.837, 8.678, 22.664], [9.656, 3.279, 19.232], [2.337, 0.9, 22.478], [2.338, 3.426, 22.666], [7.588, 0.934, 24.433], [5.691, 6.489, 20.276], [0.336, 3.565, 17.72], [0.611, 6.25, 16.612], [7.586, 7.559, 22.954], [4.085, 6.185, 24.425], [6.558, 4.59, 15.863], [2.419, 10.451, 16.622], [2.338, 10.143, 24.059], [4.088, 8.993, 24.485], [9.335, 0.895, 22.474], [2.218, 1.104, 20.226], [7.575, 7.033, 20.87], [5.723, 8.673, 19.65], [2.676, 3.866, 19.174], [8.214, 2.284, 20.768], [5.59, 0.138, 20.423], [4.088, 0.935, 24.429], [2.338, 8.676, 22.667], [6.764, 9.995, 17.537], [5.838, 6.152, 22.472], [2.346, 5.49, 20.499], [4.087, 2.31, 22.958], [9.337, 3.421, 22.669], [5.837, 4.894, 24.054], [7.584, 3.745, 24.484], [4.086, 7.561, 22.956], [9.386, 0.41, 20.426], [7.586, 8.993, 24.481], [7.687, 1.251, 17.162], [3.518, 9.972, 20.349], [0.588, 3.742, 24.484], [9.22, 1.175, 18.604], [5.838, 10.144, 24.058], [9.339, 8.672, 22.666], [0.584, 6.183, 24.434], [9.5, 6.423, 20.347], [3.558, 1.542, 15.845], [9.341, 6.144, 22.473], [2.231, 8.549, 19.556], [2.332, 6.149, 22.475], [4.088, 3.744, 24.484], [2.269, 6.485, 18.745], [1.762, 4.867, 17.502], [0.587, 7.556, 22.959], [4.042, 6.732, 14.362], [4.724, 3.357, 19.471], [1.13, 8.917, 17.597], [0.588, 8.992, 24.485], [7.587, 6.186, 24.425], [9.499, 7.792, 18.888], [2.337, 4.893, 24.057], [7.586, 2.308, 22.959], [6.289, 4.699, 19.394], [0.341, 4.801, 20.327], [0.588, 2.307, 22.958], [5.837, 3.427, 22.663], [8.704, 5.103, 19.097], [4.3, 4.908, 20.766], [0.405, 2.074, 20.694], [5.84, 0.901, 22.477], [9.337, 4.892, 24.058], [0.585, 0.932, 24.429], [2.497, 0.974, 18.336], [6.714, 6.009, 12.567], [6.255, 1.915, 15.813], [10.496, 9.524, 14.416], [4.038, 1.994, 20.87], [3.058, 9.161, 15.168], [4.478, 4.032, 14.122], [0.87, 7.35, 20.816], [4.756, 3.622, 17.507], [3.777, 9.012, 17.842], [0.84, 10.005, 20.213], [0.898, 0.898, 15.866], [5.515, 8.329, 15.699], [2.976, 4.696, 15.922], [7.329, 3.644, 14.233], [8.818, 0.931, 15.572], [7.693, 7.248, 14.668], [5.583, 8.574, 17.652], [5.885, 1.568, 19.119], [4.702, 2.947, 15.79], [1.514, 3.561, 11.542], [10.115, 7.738, 17.136], [7.248, 5.031, 17.62]]}, "run_times": ["melt and quench of 2 cells with the learned potential PET-MAD, 64 runs (166 atoms): 2,967 to 5,848 s each on 4 vCPUs (AMD EPYC, Intel Xeon).", "r²SCAN relaxation, 120 runs (166 atoms): 178 to 1,209 s each on 16 vCPUs (AMD EPYC, Intel Xeon).", "HSE06 single point, 3 runs (166 atoms): 631 to 930 s each on 16 vCPUs (AMD EPYC, Intel Xeon)."]}